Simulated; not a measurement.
{"formula": "ZrRuTe", "space_group": "F-43m", "property": "band gap", "method": {"name": "HSE06, without phonons or spin–orbit coupling, but for the values that name the coupling", "program": "dft"}, "notes": ["The change that spin–orbit coupling makes to the gap is from HSE06 made self-consistent with it."], "structure": {"cell": {"a": 6.292}, "sites": [["Zr", "4a", 0, 0, 0], ["Ru", "4c", 0.25, 0.25, 0.25], ["Te", "4b", 0.5, 0.5, 0.5]], "relaxed_in": "r²SCAN", "starting_structure": "a calculated one from the Open Quantum Materials Database"}, "values": {"band_gap_eV": 1.75, "gap_type": "direct", "valence_top_at": "Γ", "conduction_bottom_at": "Γ", "least_direct_gap_eV": 1.75, "band_gap_with_spin_orbit_eV": 1.7, "least_direct_gap_with_spin_orbit_eV": 1.7}, "ground_state": {"method": "r²SCAN", "program": "dft", "energy_above_hull_meV_per_atom": 0, "band_gap_eV": 1.39, "band_gap_with_spin_orbit_eV": 1.39, "magnetic_order": "none"}, "notes_on_the_results": {"on_the_method": {"known_error": "In our tests on 13 compounds of Ru, Rh or Os without moments, to which it gave under 2.3 eV, HSE06's gap was always wider than the measured one, by 0.35 eV on average."}}, "run_times": {"this_property": ["HSE06 single point with band energies (3 atoms, 6×6×6 k-mesh, bands at 2 k-points): 14 s on 16 vCPUs (AMD EPYC).", "HSE06 single point (3 atoms, 4×4×4 k-mesh): 5 s on 16 vCPUs (AMD EPYC).", "HSE06+SOC single point (3 atoms, 4×4×4 k-mesh): 15 s on 16 vCPUs (AMD EPYC).", "Together these used 9.1 vCPU-minutes."]}}